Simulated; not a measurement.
{"formula": "Mg2AuGa2", "space_group": "C2/m", "property": "electric field gradients and quadrupole couplings", "method": {"name": "r²SCAN", "program": "dft", "known_error": "These runs use's own PAW data, which differ from the ground state's."}, "notes": ["The gradients are for atoms at rest. Vzz is the tensor's principal value of largest size. A coupling is the size of eQVzz/h, for the isotope's tabulated quadrupole moment Q (Stone, IAEA, INDC(NDS)-0833, 2021). A site's number counts its element's sites in the structure's order.", "Spin–orbit coupling is left out, which can move the gradients at and beside Au. In our tests it moved some heavy elements' by next to nothing, and Bi's in Bi₂Se₃ by over half."], "caution": "Some of these results are doubtful; see the notes after them.", "structure": {"cell": {"a": 9.761, "b": 4.003, "c": 10.515, "beta": 112.38}, "sites": [["Mg", "4i", 0.0158, 0, 0.1948], ["Mg", "4i", 0.1852, 0, 0.6119], ["Au", "4i", 0.2961, 0, 0.1822], ["Ga", "4i", 0.3579, 0, 0.9545], ["Ga", "4i", 0.4592, 0, 0.5997]], "relaxed_in": "r²SCAN", "starting_structure": "a calculated one from the Alexandria database"}, "values": {"sites": {"Mg1": {"Vzz_1e21_V_per_m2": -1.41, "asymmetry": 0.96, "isotope": "25Mg", "quadrupole_coupling_size_MHz": 6.78, "highest_NQR_line_MHz": 1.81}, "Mg2": {"Vzz_1e21_V_per_m2": -0.71, "asymmetry": 0.1, "isotope": "25Mg", "quadrupole_coupling_size_MHz": 3.41, "highest_NQR_line_MHz": 1.02}, "Au": {"Vzz_1e21_V_per_m2": -13.7, "asymmetry": 0.47, "Vzz_axis": "at 53° to its shortest bond (to Ga)", "isotope": "197Au", "quadrupole_coupling_size_MHz": 181, "highest_NQR_line_MHz": 93.8}, "Ga1": {"Vzz_1e21_V_per_m2": 3.71, "asymmetry": 0.42, "isotope": "69Ga", "quadrupole_coupling_size_MHz": 15.3, "highest_NQR_line_MHz": 7.89}, "Ga2": {"Vzz_1e21_V_per_m2": 5.6, "asymmetry": 0.61, "isotope": "69Ga", "quadrupole_coupling_size_MHz": 23.1, "highest_NQR_line_MHz": 12.3}}}, "ground_state": {"method": "r²SCAN", "program": "dft", "energy_above_hull_meV_per_atom": 26, "magnetic_order": "none"}, "notes_on_the_results": {"notes": ["By Löwdin's projections in the DFT code, Au's d orbitals hold 9.65 electrons, and dxy + dx²−y² − (dxz + dyz)/2 − dz² is +0.03, with z along the axis of Vzz. These counts move charge from anions to cations, so they compare only between sites with like neighbours, and to about 0.03 electron. A positive imbalance makes Vzz more positive, but uneven p orbitals, which aren't counted, often outweigh it.", "The gradient at Au is less sure than the known error says. Those of linear gold(I) were 11 to 38% too small, and those of square-planar gold(III) up to 1.9 mm/s off, most of all where the measured one is near zero.", "At Mg1, Mg2, Ga1 and Ga2, a coarser mesh of k-points may change the gradient by up to a quarter, or by 0.04 × 10²¹ V/m² where it is small.", "Where the asymmetry is near 1, Vzz's sign and axis say little.", "The remaining notes are on the crystal's structure and ground state.", "Started from a learned potential's guess instead, DFT relaxes the crystal into another form, with space group C2/m and 18.56 Å³ per atom, which is 5 meV per atom lower."]}, "run_times": {"this_property": ["r²SCAN single point with electric field gradients (10 atoms, 2,304 k-points): 99 s on 16 vCPUs (Intel Xeon).", "r²SCAN single point with electric field gradients on a coarser k-mesh as a check (10 atoms, 1,024 k-points): 57 s on 4 vCPUs (Intel Xeon).", "r²SCAN single point (10 atoms, 540 k-points): 18 s on 16 vCPUs (AMD EPYC).", "Together these used 35 vCPU-minutes."]}}